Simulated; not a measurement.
{"formula": "C4H17MnN3O10S", "space_group": "P-1", "property": "magnetic ground state among collinear orders", "method": {"name": "r²SCAN+U+rVV10 (U = 1.7 eV on Mn)", "program": "dft", "known_error": "On oxides and halides with a U in our tests, it told rightly whether a magnet has a net moment or is an antiferromagnet in 158 of 184, missed measured ordered moments by 0.3 μB on average, and gave an order to 10 of 11 that really have none. Its competing phases and elements may have used any of our builds. Put on one zero, their energies agreed within 0.13 meV per atom in nine of ten, but about one magnetic run in fifty ended in another state."}, "notes": ["The moments are spins alone, and a site's is that within a sphere whose radius is about 0.4 of its atom's shortest bond.", "A label such as Mn1 counts that element's sites, in the structure's order.", "In our tests on oxides of divalent Mn or Ni, the gap in r²SCAN with a U was mostly too narrow, by up to 1.8 eV."], "caution": "Some of these results are doubtful; see the notes after them.", "structure": {"cell": {"a": 6.518, "b": 8.409, "c": 12.877, "alpha": 76.02, "beta": 78.75, "gamma": 79.81}, "sites": [["N", "2i", 0.1655, 0.2346, 0.5011], ["N", "2i", 0.2181, 0.8446, 0.6931], ["N", "2i", 0.289, 0.9, 0.5054], ["H", "2i", 0.0741, 0.3286, 0.9266], ["H", "2i", 0.095, 0.5422, 0.27], ["H", "2i", 0.1008, 0.1706, 0.6679], ["H", "2i", 0.1621, 0.6676, 0.0855], ["H", "2i", 0.1526, 0.4747, 0.6908], ["H", "2i", 0.1772, 0.8862, 0.7627], ["H", "2i", 0.2186, 0.1141, 0.1271], ["H", "2i", 0.2492, 0.9213, 0.162], ["H", "2i", 0.2432, 0.2707, 0.3331], ["H", "2i", 0.2856, 0.7256, 0.6954], ["H", "2i", 0.3091, 0.7009, 0.4839], ["H", "2i", 0.3489, 0.9664, 0.3387], ["H", "2i", 0.3723, 0.0766, 0.855], ["H", "2i", 0.3646, 0.3227, 0.019], ["H", "2i", 0.3757, 0.3572, 0.1307], ["H", "2i", 0.4164, 0.5623, 0.4159], ["H", "2i", 0.4041, 0.8839, 0.899], ["Mn", "1a", 0, 0, 0], ["Mn", "1g", 0, 0.5, 0.5], ["C", "2i", 0.1595, 0.1253, 0.5941], ["C", "2i", 0.2241, 0.9542, 0.5982], ["C", "2i", 0.2371, 0.1801, 0.4087], ["C", "2i", 0.2959, 0.0132, 0.4125], ["O", "2i", 0.0233, 0.4559, 0.6704], ["O", "2i", 0.0479, 0.7323, 0.048], ["O", "2i", 0.1475, 0.0165, 0.1362], ["O", "2i", 0.2949, 0.5938, 0.4679], ["O", "2i", 0.2955, 0.9819, 0.8884], ["O", "2i", 0.3068, 0.4129, 0.8948], ["O", "2i", 0.3325, 0.5402, 0.1773], ["O", "2i", 0.3848, 0.2664, 0.0936], ["O", "2i", 0.4114, 0.4986, 0.7017], ["O", "2i", 0.4594, 0.7772, 0.2061], ["S", "2i", 0.4802, 0.3974, 0.8032]], "relaxed_in": "r²SCAN+U+rVV10 (U = 1.7 eV on Mn)", "starting_structure": "a measured one from the Crystallography Open Database"}, "values": {"magnetic_order": "ferromagnetic", "kind_of_order_is_decided_in_this_method": false, "net_moment_μB_per_formula_unit": 5.0, "magnetisation_T": 0.18, "site_moments_μB": {"Mn1": 4.3, "Mn2": 4.24}}, "ground_state": {"method": "r²SCAN+U+rVV10", "program": "dft", "energy_above_hull_meV_per_atom": 101}, "notes_on_the_results": {"notes": ["The lowest orders that were compared lie within 1 meV per magnetic atom of each other, so in this method the crystal would order only below about 10 K, if at all, unless other pairs of spins couple more strongly.", "The magnetic order is undecided, since the lowest states are too close to rank with confidence. One of them has opposed spins and no net moment, and the values are for another.", "This is the lowest state found from 12 collinear starts. With the full k-points, and relaxed only where that promised a gain, the best other state, in which the share of pairs that are opposed is all of Mn1–Mn1 at 6.52 Å, all of Mn1–Mn2 at 6.79 Å and none of Mn1–Mn1 at 8.41 Å, lies within 0.1 meV per Mn of it."]}}